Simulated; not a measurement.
{"formula": "PtInBi", "space_group": "F-43m", "property": "orbital make-up of the electronic states", "method": {"name": "r²SCAN, with Löwdin's projections of the states", "program": "our DFT code", "known_error": "In our tests on 61 crystals, our DFT code and VASP agreed within 0.05 eV on a centre and 1 point on a share nine times in ten, but another choice of orbitals often changes a share by 10 to 60% of itself, and typically moves a centre by 0.1 eV, or by 0.3 for an early metal's d and 0.7 for a metal's p."}, "notes": ["Our DFT code projects the states on free atoms' orbitals, made orthogonal by Löwdin's method, and our own script averages over energy, so counts and shares are approximate.", "A shell's centre is the mean energy of the middle 80% of its filled states, over all its element's atoms, and its marks are the means around their 10% and 90% points. Its count includes its share of the bonds, so a formally empty shell has one too.", "Energies are from the Fermi level, and states are counted down to −12 eV, or −17 for In 5s, In 5p, Bi 6s and Bi 6p. A shell may have gaps between its marks, so its centre is a mean and needn't be a level. Weight in a distant band can pull a mark far out, and the centre too.", "Densities of states are of both spins, and are converged to about 5%, except beside narrow peaks and in dips. Those at the Fermi level are averaged over about 0.1 eV, so beside a steep edge they take in its tail.", "The rest of the states lies in shells that aren't named, such as most elements' outer s, or in no orbital, as between the atoms. Most metals' empty p shells aren't projected on, so their neighbours' counts and shares take in part of that weight.", "These states are calculated without spin–orbit coupling, which would split Bi 6p, In 5p and Pt 5d."], "structure": {"cell": {"a": 6.62}, "sites": [["Pt", "4a", 0, 0, 0], ["In", "4c", 0.25, 0.25, 0.25], ["Bi", "4d", 0.75, 0.75, 0.75]], "relaxed_in": "r²SCAN", "starting_structure": "a calculated one from the Alexandria database"}, "values": {"filled_shells": {"Pt 5d": {"electrons_per_atom": 9.1, "centre_eV": -3.65, "lower_mark_eV": -5.1, "upper_mark_eV": -2.1}, "In 5s": {"electrons_per_atom": 1.3, "centre_eV": -5.75, "lower_mark_eV": -8.2, "upper_mark_eV": -1.3}, "In 5p": {"electrons_per_atom": 1.8, "centre_eV": null, "lower_mark_eV": null, "upper_mark_eV": -0.8}, "Bi 6s": {"electrons_per_atom": 1.7, "centre_eV": -11.29, "lower_mark_eV": -12.6, "upper_mark_eV": -4.0}, "Bi 6p": {"electrons_per_atom": 3.0, "centre_eV": -3.92, "lower_mark_eV": -7.1, "upper_mark_eV": -0.8}}, "states_at_the_fermi_level_per_eV_per_atom": 0.34, "mean_states_per_eV_per_atom_in_ranges_from_the_fermi_level": {"−1.5 to 0 eV": 0.37, "−0.3 to 0 eV": 0.32, "0 to 0.3 eV": 0.39, "0 to 1.5 eV": 0.42}, "shares_at_the_fermi_level_percent": {"Bi 6p": 31, "Pt 5d": 22, "In 5p": 22, "In 5s": 14, "Bi 6s": 5, "the rest": 6}, "states_at_the_fermi_level_per_eV_per_atom_of_its_element": {"Pt 5d": 0.22, "In 5s": 0.15, "In 5p": 0.22, "Bi 6s": 0.055, "Bi 6p": 0.32}}, "ground_state": {"method": "r²SCAN", "program": "our DFT code", "energy_above_hull_meV_per_atom": 84, "magnetic_order": "none"}, "notes_on_the_results": {"notes": ["Part of In 5p lies far down, among the s bands, which pull its lower mark down to −11.2 eV, and can pull its centre too, which comes out at −4.16 eV, so neither is given as a value.", "Within 1.5 eV of the Fermi level the density of states, per eV and atom and averaged over about 0.1 eV, is highest (0.62) at +0.55 eV. Within 1.5 eV of the Fermi level it is lowest (0.15) at the upper end of that range."]}, "run_times": {"this_property": ["Our DFT code, r²SCAN single point with density of states (3 atoms, 9×9×9 k-mesh, 17×17×17 k-mesh for the density of states): 16 s on 4 vCPUs (AMD EPYC)."]}}